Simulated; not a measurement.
{"formula": "DyZn3", "space_group": "Pnma", "property": "relaxed structure and formation energy", "method": {"name": "r²SCAN", "program": "our DFT code", "known_error": "On compounds of trivalent lanthanides with 4f in the core in our tests, it missed measured volumes by 1.5% and five formation enthalpies by 0.1 eV per atom on average. Its competing phases and elements may have used one too. Put on one zero, their energies agreed within 0.13 meV per atom in nine of ten, but about one magnetic run in fifty ended in another state."}, "notes": ["The hull is built from a list of measured and predicted phases of these elements, in the same method. Most of those were relaxed by a learned potential and then loosely by DFT, which in a few left the potential's cell as it was.", "The states at the Fermi level are averaged over about 0.1 eV.", "A label such as Zn1 counts that element's sites, in the structure's order.", "The formation energy is relative to hcp Dy (taken without spin, though weak 5d moments would lower it by about 20 meV per atom) and hcp Zn.", "Dy is calculated as trivalent, with its 4f electrons held in the core, so their moment and levels are left out. Its PAW file is pslibrary's, regenerated with an added f projector that was set by agreement with VASP.", "Holding 4f in the core leaves false steps in formation energy from one lanthanide to the next. The energy above the hull mostly cancels these steps. A frozen 4f shell overstates the lanthanides' contraction. In our r²SCAN tests against measured cells, insulators' volumes were typically 2% too large with Pr or Nd and 1 to 2% too small with Dy to Tm, against 0.5% too large with Y, La or Lu."], "structure": {"cell": {"a": 6.628, "b": 4.329, "c": 9.956}, "sites": [["Dy", "4c", 0.2198, 0.25, 0.1606], ["Zn", "4c", 0.0839, 0.25, 0.8534], ["Zn", "4c", 0.2786, 0.25, 0.4558], ["Zn", "4c", 0.4628, 0.25, 0.8944]], "relaxed_in": "r²SCAN", "before_relaxation": {"source": "a measured one from the Crystallography Open Database", "space_group": "Pnma", "cell": {"a": 6.7, "b": 4.398, "c": 10.06}, "sites": [["Dy", "4c", 0.221, 0.25, 0.164], ["Zn", "4c", 0.039, 0.25, 0.853], ["Zn", "4c", 0.284, 0.25, 0.458], ["Zn", "4c", 0.465, 0.25, 0.897]]}}, "values": {"formation_energy_eV_per_atom": -0.413, "energy_above_hull_meV_per_atom": 0, "band_gap_eV": 0.0, "states_at_fermi_level_per_eV_per_atom": 0.42, "unenhanced_sommerfeld_coefficient_mJ_per_K2_per_mol_of_atoms": 0.99, "density_g_per_cm3": 8.34, "volume_Å3_per_atom": 17.86, "magnetic_order_without_4f_moments": "none", "dimensions_of_bonding": 3, "is_polar": false, "nearest_neighbours_Å": {"Zn–Zn": 2.54, "Dy–Zn": 2.96}, "neighbours": {"Dy": "14 Zn at 2.96 to 3.40 Å", "Zn1": "5 Zn at 2.54 to 2.78 Å and 5 Dy (2 at 2.96, 2 at 3.17 and 1 at 3.19 Å)", "Zn2": "6 Zn at 2.56 to 2.78 Å and 4 Dy (1 at 2.96, 2 at 2.97 and 1 at 3.15 Å)", "Zn3": "7 Zn at 2.54 to 3.06 Å and 5 Dy (2 at 3.07, 1 at 3.10 and 2 at 3.40 Å) [distorted cuboctahedron]"}, "shortest_distances_of_other_pairs_Å": {"Dy–Dy": 3.76}, "lowest_mixture_of_other_formulas": [{"formula": "Dy3Zn11", "space_group": "Immm", "share_of_atoms": 0.7, "formation_energy_eV_per_atom": -0.386, "structure_is_from": "the Materials Project"}, {"formula": "DyZn2", "space_group": "Imma", "share_of_atoms": 0.3, "formation_energy_eV_per_atom": -0.455, "structure_is_from": "the Materials Project"}], "energy_above_that_mixture_meV_per_atom": -7}, "measured": ["Measured at an unlisted temperature: a = 6.700 Å, b = 4.398 Å and c = 10.060 Å (Michel and Ryba, Acta Crystallographica B 24, 1267, 1968; COD 2106158). The relaxed volume is 3.6% smaller. In the measured cell, the relaxed fractional coordinates put the farthest atom 0.30 Å from its measured place. One Zn atom's 2 nearest Dy in the measured crystal lie at a mean of 2.81 Å, and in the relaxed one the same atoms lie at a mean of 2.96 Å. Either the calculation or the measurement may be at fault, since published coordinates are often much less sure than the cell.", "Measured: volume 18.53 Å³/atom (diffraction)."], "notes_on_the_results": {"notes": ["DFT reaches this structure both by itself and after a learned potential has taken the relaxation's first steps. No distortion of lower symmetry was looked for, except any that an order of spins or orbitals brings, so the crystal may be unstable against one.", "Another structure of this formula, one built by analogy with a form of CeZn₃, in space group Cmcm, lies 4 meV per atom above the crystal, which counts as a tie, and has nearly the same volume.", "The relaxed crystal is itself among the listed phases, one from the Materials Project, and the Materials Project or the COD lists a sample in its space group.", "No lower state came from starting with parallel or opposed spins."]}, "run_times": {"relaxation_and_ground_state": ["The learned potential PET-OMat, first guess at the structure, which DFT may not use (16 atoms): 8 s on 4 vCPUs (Intel Xeon).", "Our DFT code, r²SCAN single point, 4 runs (16 atoms): from 10 s (120 k-points, light settings) to 22 s (36 k-points, spin-polarised) on 4 vCPUs (AMD EPYC), summing to 66 s.", "Our DFT code, r²SCAN single point, 9 runs: from 9 s (16 atoms, 120 k-points, spin-polarised, light settings) to 23 s (32 atoms, 60 k-points, spin-polarised, light settings) on 16 vCPUs (AMD EPYC), summing to 2.1 min.", "Our DFT code, r²SCAN relaxation, 2 runs (16 atoms): 10 s (48 k-points, 5 steps) and 20 s (140 k-points, 6 steps) on 16 vCPUs (AMD EPYC).", "Our DFT code, r²SCAN single point with band energies (16 atoms, 168 k-points, bands at 174 k-points): 19 s on 16 vCPUs (AMD EPYC).", "Together these used 51 vCPU-minutes."]}}